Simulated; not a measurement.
{"formula": "Sr4YS5", "space_group": "I4/m", "property": "orbital make-up of the electronic states", "method": {"name": "r²SCAN+rVV10, with Löwdin's projections of the states", "program": "our DFT code", "known_error": "In our tests on 61 crystals, our DFT code and VASP agreed within 0.05 eV on a centre and 1 point on a share nine times in ten, but another choice of orbitals often changes a share by 10 to 60% of itself, and typically moves a centre by 0.1 eV, or by 0.3 for an early metal's d and 0.7 for a metal's p."}, "notes": ["Our DFT code projects the states on free atoms' orbitals, made orthogonal by Löwdin's method, and our own script averages over energy, so counts and shares are approximate.", "A shell's centre is the mean energy of the middle 80% of its filled states, over all its element's atoms, and its marks are the means around their 10% and 90% points. Its count includes its share of the bonds, so a formally empty shell has one too.", "Energies are from the Fermi level, and states are counted down to −17 eV. A shell may have gaps between its marks, so its centre is a mean and needn't be a level. Weight in a distant band can pull a mark far out, and the centre too.", "Densities of states are of both spins, and are converged to about 5%, except beside narrow peaks and in dips. Those at the Fermi level are averaged over about 0.1 eV, so beside a steep edge they take in its tail.", "The rest of the states lies in shells that aren't named, such as most elements' outer s, or in no orbital, as between the atoms. Most metals' empty p shells aren't projected on, so their neighbours' counts and shares take in part of that weight.", "The empty d shell of Sr is projected on for the shares, and not for the counts.", "The d shells of Sr and Y are wide enough to take in part of the neighbours' states, so their weight in the filled states and at the Fermi level can be too high."], "values": {"filled_shells": {"Y 4d": {"electrons_per_atom": 1.9, "centre_eV": null, "lower_mark_eV": null, "upper_mark_eV": -0.2}, "S 3p": {"electrons_per_atom": 5.2, "centre_eV": -4.51, "lower_mark_eV": -5.4, "upper_mark_eV": -3.8}}, "states_at_the_fermi_level_per_eV_per_atom": 0.24, "mean_states_per_eV_per_atom_in_ranges_from_the_fermi_level": {"−1.5 to 0 eV": 0.067, "−0.3 to 0 eV": 0.19, "0 to 0.3 eV": 0.28, "0 to 1.5 eV": 0.42}, "shares_at_the_fermi_level_percent": {"Sr 4d": 52, "Y 4d": 36, "S 3p": 7, "the rest": 5}, "states_at_the_fermi_level_per_eV_per_atom_of_its_element": {"Sr 4d": 0.32, "Y 4d": 0.88, "S 3p": 0.034}}, "structure": {"cell": {"a": 9.309, "c": 5.891}, "sites": [["Sr", "8h", 0.1999, 0.4033, 0], ["Y", "2a", 0, 0, 0], ["S", "2b", 0, 0, 0.5], ["S", "8h", 0.0953, 0.7143, 0]], "relaxed_in": "r²SCAN+rVV10", "starting_structure": "a calculated one from the Alexandria database"}, "ground_state": {"method": "r²SCAN+rVV10", "program": "our DFT code", "energy_above_hull_meV_per_atom": 38, "magnetic_order": "none"}, "notes_on_the_results": {"notes": ["Part of Y 4d lies far down, among the s bands, which pull its lower mark down to −11.7 eV, and can pull its centre too, which comes out at −4.52 eV, so neither is given as a value.", "Within 1.5 eV of the Fermi level the density of states, per eV and atom and averaged over about 0.1 eV, is highest (0.67) at the upper end of that range. Unaveraged, it is under 0.002, as in a gap or a very light band, from about −3.29 to −0.74 eV."]}, "run_times": {"this_property": ["Our DFT code, r²SCAN+rVV10 single point with density of states, 2 runs (10 atoms, 7×7×7 k-mesh, 13×13×13 k-mesh for the density of states): 29 s each on 16 vCPUs (AMD EPYC).", "Of these, the runs added for the analysis of the shells (methods run: r²SCAN+rVV10) used 7.7 vCPU-minutes.", "Of these, the runs added for the analysis of the Fermi level (methods run: r²SCAN+rVV10) used 7.7 vCPU-minutes.", "A calculation may also rest on runs that weren't added for it."]}}